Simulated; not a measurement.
{"material": "amorphous Sb₂₅Te₇₅", "nominal_atomic_percent": {"Sb": 25.0, "Te": 75.0}, "how_its_cells_were_made": "A learned potential (a NEP) cooled 6 melts of about 100 atoms (starting temperature 1200 K) at 0.7 to 2.1 K/ps, under 0.3 GPa, and another, PET-MAD, annealed them. VASP, in r²SCAN+rVV10 without spin, then relaxed each glass's atoms and volume at 0 K. The melts were cooled under a load, which was chosen to bring six trial glasses near their measured densities. So fast a quench leaves more disorder than a real glass has, and the composition may really crystallise or unmix.", "cell": "Number 3 of 6. One cell's values scatter about the glass's.", "atoms_in_the_cell": {"Sb": 24, "Te": 73}, "structure": {"method": "A learned potential's quench, last relaxed in r²SCAN+rVV10 by our DFT code.", "cubic_cell_side_angstrom": 15.096, "positions_angstrom": {"Sb": [[7.09, 9.51, 1.09], [8.1, 4.73, 12.82], [4.91, 8.42, 4.46], [2.93, 14.25, 5.94], [5.79, 13.07, 10.06], [3.08, 5.29, 3.4], [5.67, 14.75, 1.08], [11.74, 8.89, 4.94], [1.92, 0.84, 2.14], [12.28, 1.27, 12.68], [10.39, 12.96, 5.03], [12.33, 1.63, 4.26], [3.64, 11.19, 14.93], [13.51, 14.65, 7.66], [7.9, 0.54, 12.27], [1.47, 3.2, 12.47], [3.51, 6.92, 14.52], [11.17, 10.65, 9.05], [4.37, 3.37, 0.42], [5.96, 1.18, 7.68], [0.32, 9.34, 13.19], [9.86, 0.86, 0.91], [2.0, 1.21, 9.17], [12.71, 6.84, 8.9]], "Te": [[5.51, 9.38, 13.75], [9.47, 10.19, 3.51], [1.68, 7.12, 11.87], [14.96, 12.61, 0.14], [5.67, 13.62, 6.67], [1.71, 4.9, 0.61], [10.45, 2.31, 10.7], [5.25, 6.36, 1.79], [10.68, 4.96, 11.52], [13.96, 2.33, 8.55], [13.94, 3.48, 2.41], [12.75, 11.82, 6.14], [10.2, 8.02, 8.43], [7.07, 1.89, 15.08], [6.34, 6.43, 9.66], [7.76, 7.35, 11.84], [12.93, 11.7, 13.38], [7.38, 3.95, 9.22], [13.53, 9.54, 2.84], [14.24, 7.77, 6.62], [7.2, 10.41, 9.86], [13.93, 4.09, 11.91], [12.97, 3.99, 6.46], [13.53, 9.16, 10.36], [4.85, 4.73, 13.11], [1.79, 13.54, 8.44], [9.72, 3.91, 7.48], [8.17, 14.52, 9.49], [2.95, 7.33, 7.81], [13.88, 6.7, 2.38], [14.0, 0.07, 0.42], [0.01, 0.26, 4.91], [1.64, 9.32, 0.7], [11.1, 10.92, 1.01], [12.03, 14.43, 2.33], [10.92, 0.28, 6.65], [0.2, 10.1, 7.85], [13.88, 6.09, 13.98], [7.86, 9.67, 5.83], [1.89, 10.98, 5.69], [2.1, 13.14, 2.28], [12.03, 13.86, 10.05], [7.16, 4.86, 4.17], [2.82, 4.1, 10.01], [11.58, 6.16, 3.94], [5.08, 10.89, 2.59], [7.99, 0.88, 4.62], [3.18, 8.83, 10.29], [2.22, 11.22, 12.21], [0.96, 5.35, 8.42], [7.99, 13.89, 2.69], [10.03, 7.91, 0.2], [0.27, 3.72, 4.78], [9.7, 2.72, 3.33], [11.76, 7.76, 13.1], [0.68, 0.62, 11.67], [2.12, 7.84, 4.06], [14.32, 12.57, 11.06], [4.72, 0.97, 10.25], [4.39, 9.89, 6.9], [8.83, 11.85, 7.29], [9.47, 10.96, 11.33], [14.77, 12.57, 4.16], [6.2, 13.38, 12.89], [3.09, 0.95, 14.58], [3.37, 1.98, 6.51], [8.52, 11.78, 0.1], [8.69, 5.43, 0.36], [5.01, 5.6, 5.82], [8.91, 6.08, 5.98], [11.51, 2.92, 14.88], [10.22, 14.35, 13.39], [4.57, 1.11, 3.27]]}}, "density": {"method": "The volume that VASP's r²SCAN+rVV10 gave after the learned potential's quench.", "known_error": "It was about 4% under the measured density in 32 chalcogenide glasses and films.", "g_per_cm3": 5.91}, "thermal_conductivity": {"method": "Calculated by the harmonic theory of Allen and Feldman, in r²SCAN+rVV10 without spin, by our plane-wave PAW DFT code. That relaxed the cell's atoms again at its volume, to 0.003 eV/Å, and found its force constants by perturbation theory, at 300 eV and Γ. They were interpolated to 4×4×4 wavevectors. The long-ranged forces of the Born charges are left out in this cell, where the filled and empty levels at that k-point, which may be a defect's, lie within 0.5 eV, and the levels there are smeared by 0.05 eV. A mode's diffusivity sums its couplings to the others by the heat flux, and we gave that sum's delta function a Gaussian's standard deviation of 0.26 meV, which is four spacings of the lower half of the modes. The modes have Bose–Einstein statistics, and the structure is frozen at every temperature. Anharmonicity, the long free paths of sound waves, any electrons' heat and a film's interfaces are left out.", "known_error": "It usually reads low, and it failed its check on changes. For about 35 chalcogenide glasses and films at room temperature, it gave a median of about 0.75 of the measured value, and 0.6 to 1.15 for eight in ten. Most bulk selenides read about 0.7, as did Ge₂Sb₂Te₅, the best-measured film, while one laboratory's films and two Te-rich glasses mostly read high. It followed the changes among bulk Ge–Ga–Se glasses, but among like tellurides it did worse than assuming none. Other temperatures are unchecked, and many such glasses soften or crystallise below 600 K.", "at_300_k_w_per_m_k": 0.157, "along_x_y_and_z_at_300_k_w_per_m_k": [0.167, 0.137, 0.166], "by_temperature_w_per_m_k": {"100 K": 0.147, "150 K": 0.153, "200 K": 0.155, "250 K": 0.156, "300 K": 0.157, "400 K": 0.157, "500 K": 0.158, "600 K": 0.158}}, "notes_on_the_results": {"remarks": ["3 of the 6 melts showed Bragg peaks at first, and ended amorphous only when cooled again, faster."]}, "run_times": ["r²SCAN+rVV10 relaxation, perturbation theory and Allen–Feldman sums in our DFT code (97 atoms): 2,943 s on 16 vCPUs (AMD EPYC)."]}